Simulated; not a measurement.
{"subject": "Diffusion of one Ag adatom on Nb(110)", "series": ["Adatoms on Nb(110), in which the adatom changes", "Ag adatoms on metals' bcc (110) faces, in which the substrate's metal changes"], "substrate": "The cell has Nb₆₄ and one adatom, in 11.41 × 11.41 Å at 109°, and is 22.5 Å high. It was cut from the bcc crystal (a = 3.294 Å in r²SCAN+rVV10), with close-packed rows along x, and its lowest 32 atoms are held. The clean slab was relaxed in each semilocal method, also from one random shake, which found nothing lower by over 0.02 eV. No other reconstruction was tried, whatever the real face does.", "method": {"r²SCAN+rVV10": "Plane-wave PAW in the DFT code, with a cutoff of 450 eV (the middle of a smooth one), 3 × 3 k-points centred on Γ, Gaussian smearing of 0.15 eV extrapolated to zero, and a dipole correction. Sites and saddles were run without spin, unless a test of each found a lower magnetic state. Each site and saddle is converged to 0.03 eV/Å on DFT's own forces, and each saddle's DFT curvature along its path is negative or nearly zero, unless a doubt says otherwise. Forces had an SCF tolerance of 1e-6 eV an atom, which is looser than the default. Each energy had the default, and the program's search for lower electronic states.", "PBEsol": "Converged in the same way at its own lattice constant (-0.7%), with a cutoff of 420 eV. Its points began at r²SCAN+rVV10's, and it had no search of its own for other sites or paths.", "RPBE": "Converged in the same way at its own lattice constant (+1.1%), with a cutoff of 420 eV. Its points began at r²SCAN+rVV10's, and it had no search of its own for other sites or paths.", "search": "The learned potential PET-MAD-S v1.6.0, corrected to this case's 10 r²SCAN+rVV10 points, proposed the structures. From 6 unlike places it found 1 site and traced 2 paths between sites, and 2 exchanges with one surface atom, of which DFT followed the lowest if it came within about 0.6 eV of the hops. Every energy here is DFT's, but which sites a saddle joins, and the stability of each point in other directions, rest on that corrected potential. An exchange that DFT didn't follow can still end far below the adatom's lowest site.", "left_out": "The energies have no zero-point or thermal part, and no spin–orbit coupling. The cell is neutral, and the surface has no defects but those named."}, "known_errors": ["Against 87 measured barriers on flat faces, mostly of metals, r²SCAN+rVV10's median error is 26% (0.08 eV), more often too high than too low, which misses our mark of 20%. Between cases that share an adatom or a substrate and differ by over 0.1 eV, it has the right order in 169 of 186 pairs, with a mean error of 47% of the mean difference. The measurements have errors too, and those of different laboratories sometimes differ severalfold. On the 67 that all three have, the median errors are 25% in r²SCAN+rVV10, 26% in PBEsol and 19% in RPBE.", "Against 26 measured adsorption energies of metal atoms, nearly all on metals, r²SCAN+rVV10's median error is 26% (0.53 eV; always guessing the measured median gives 15%), and it binds too strongly in 21. That misses our mark of 10%.", "A harder search from other starts, begun on another potential, was made for 24 random cases of this sort. It changed none of 31 barriers by over 0.03 eV, and 2 more had a value in only one of the searches. Rearranged structures are only met by chance, and it met one over 0.1 eV below the usual search's lowest in 1 of those cases. In one its lowest site was 1.6 eV (20%) higher.", "In 15 random cases on flat metals, two more layers with a finer k-mesh and more vacuum changed barriers by a mean of 0.01 eV (2% of their mean size) and at most 0.03 eV, and adsorption energies by a mean of 0.04 eV (1% or less of their mean size) and at most 0.14 eV. In 1 case the larger cell gave no barrier. In one more the two cells' lowest sites were unlike structures, 2.8 eV apart.", "In 11 random cases on flat metals, a wider cell changed barriers by a mean of 0.01 eV (3% of their mean size) and at most 0.07 eV, and adsorption energies by a mean of 0.04 eV (1% of their mean size) and at most 0.11 eV. In one more the two cells' lowest sites were unlike structures, 1.1 eV apart."], "meanings": "An adsorption energy is from the clean slab and the free atom, and is negative where the atom binds. A barrier for hopping is the highest saddle on the lowest route that was found from the adatom's lowest site to a copy of it, less that site's energy. A structure counts as rearranged, and not as a site, if an atom of the slab has left its place, or if the adatom lies over 2 Å below where it would touch the slab from above (by covalent radii).", "energies_eV": {"barrier for hopping, in the easiest direction": {"r²SCAN+rVV10": 0.24, "PBEsol": 0.25, "RPBE": 0.2}, "adsorption energy": {"r²SCAN+rVV10": -3.166, "PBEsol": -3.112, "RPBE": -2.361}}, "agreement_between_methods": ["The barrier for hopping spans 0.050 eV among these 3 methods, or 22% of their mean size.", "The adsorption energy spans 0.805 eV among these 3 methods, or 28% of their mean size.", "They agree on the sign of each energy that more than one of them gives."], "rates_per_second": {"about": "At 25, 100, 250 and 400 °C, for crossing one copy of that saddle from the site that its barrier counts from, by transition-state theory with no tunnelling or recrossing. Every method takes r²SCAN+rVV10's prefactors, which treat the adatom alone, on a held slab, as a quantum harmonic oscillator. The prefactors haven't been checked against measurements, and an error of 0.1 eV in a barrier changes a rate 49-fold at 25 °C and 5.6-fold at 400 °C.", "hopping, in the easiest direction": {"prefactor": "9.8e11, 9.8e11, 9.8e11, 9.8e11 (from vibrations of 0.9, 2.3 and 3.7 THz at the site, and 2.1 and 3.7 THz across the saddle)", "r²SCAN+rVV10": "8.6e7, 5.6e8, 4.8e9, 1.6e10", "PBEsol": "5.8e7, 4.1e8, 3.8e9, 1.3e10", "RPBE": "4.1e8, 2.0e9, 1.2e10, 3.1e10", "fastest_over_slowest": "7, 4.7, 3, 2.4"}}, "routes_in_r²SCAN+rVV10": {"barrier for hopping, in the easiest direction": "Routes of this height span the whole plane. On the corrected potential one of them has 1 move, of 2.9 Å, and advances by (2.9, 0.0) Å."}, "sites_and_saddles_in_r²SCAN+rVV10": {"lowest site": {"place": "a long bridge (the lattice's own site)", "nearest_neighbours_A": "2 Nb at 2.77, 2 Nb at 3.13", "height_over_the_clean_slab's_outermost_atom_A": 2.18, "most_displaced_atom_of_the_slab": "Nb, by 0.07 Å", "adatom's_Bader_charge_e": -0.44, "adatom's_Hirshfeld_moment_muB": 0.0, "change_in_the_work_function_eV": -0.25, "atoms_around_the_adatom_A": "Ag 0.00 0.00 0.00; Nb -0.99 -1.40 -2.17; Nb 0.99 1.40 -2.17; Nb 1.87 -1.32 -2.13; Nb -1.88 1.33 -2.13; Nb 0.00 0.00 -4.40"}, "saddle of the hop": {"energy_over_the_lowest_site_eV": 0.24, "place": "a short bridge", "nearest_neighbours_A": "2 Nb at 2.74", "height_over_the_clean_slab's_outermost_atom_A": 2.24, "most_displaced_atom_of_the_slab": "Nb, by 0.10 Å", "adatom's_Bader_charge_e": -0.41, "adatom's_Hirshfeld_moment_muB": 0.0, "change_in_the_work_function_eV": -0.25, "adatom's_rough_share_of_the_motion_along_the_path": 0.98, "atoms_around_the_adatom_A": "Ag 0.00 0.00 0.00; Nb -0.52 1.42 -2.28; Nb 0.52 -1.42 -2.28; Nb 2.33 1.33 -2.16; Nb -2.33 -1.33 -2.17; Nb -3.33 1.36 -2.22; Nb 3.33 -1.36 -2.22"}}, "clean_surface": {"work_function_eV": {"r²SCAN+rVV10": 4.67, "PBEsol": 4.6, "RPBE": 4.35}, "top_layer's_d_band_centre_from_the_Fermi_level_eV": {"r²SCAN+rVV10": {"Nb": 0.98}}}, "free_atom": {"moment_muB": {"r²SCAN+rVV10": 1.0, "PBEsol": 1.0, "RPBE": 1.0}}, "run_times": ["r²SCAN+rVV10 relaxation of a bulk metal in the DFT code (1 atoms): 10 s on 8 vCPUs (AMD EPYC).", "r²SCAN+rVV10 relaxation of a clean slab (64 atoms): 424 s on 16 vCPUs (AMD EPYC).", "search for sites and paths on the learned potential PET-MAD-S v1.6.0 (65 atoms): 113 s on 8 vCPUs (Intel Xeon).", "r²SCAN+rVV10 single points that steer the search in the DFT code, 2 runs (65 atoms): 10 to 16 s each on one H100.", "search for sites and paths on the learned potential PET-MAD-S v1.6.0, corrected to the DFT points so far, 2 runs (65 atoms): 148 to 158 s each on 8 vCPUs (AMD EPYC, Intel Xeon).", "r²SCAN+rVV10 points that settle a minimum, and its search for lower states, in the DFT code (65 atoms): 51 s on one H100.", "r²SCAN+rVV10 points that settle a saddle, and its search for lower states, in the DFT code (65 atoms): 53 s on one H100.", "r²SCAN+rVV10 single point of a clean slab, with the search for lower states, in the DFT code (64 atoms): 1,320 s on 16 vCPUs (Intel Xeon).", "r²SCAN+rVV10 states of a free atom in the DFT code (1 atoms): 28 s on 8 vCPUs (AMD EPYC).", "r²SCAN+rVV10 single points for the adatom's vibrations in the DFT code, 2 runs (65 atoms): 20 to 35 s each on one H100.", "PBEsol relaxation of a bulk metal in the DFT code (1 atoms): 8 s on 8 vCPUs (AMD EPYC).", "PBEsol relaxation of a clean slab, 2 runs (64 atoms): 22 to 318 s each on 16 vCPUs (AMD EPYC).", "PBEsol single point of a clean slab, with the search for lower states, in the DFT code (64 atoms): 333 s on 16 vCPUs (AMD EPYC).", "PBEsol states of a free atom in the DFT code (1 atoms): 9 s on 8 vCPUs (AMD EPYC).", "PBEsol points that settle a minimum, and its search for lower states, in the DFT code (65 atoms): 32 s on one H100.", "PBEsol points that settle a saddle, and its search for lower states, in the DFT code (65 atoms): 42 s on one H100.", "RPBE relaxation of a bulk metal in the DFT code (1 atoms): 8 s on 8 vCPUs (AMD EPYC).", "RPBE relaxation of a clean slab, 2 runs (64 atoms): 37 to 348 s each on 16 vCPUs (AMD EPYC).", "RPBE single point of a clean slab, with the search for lower states, in the DFT code (64 atoms): 356 s on 16 vCPUs (AMD EPYC).", "RPBE states of a free atom in the DFT code (1 atoms): 10 s on 8 vCPUs (AMD EPYC).", "RPBE points that settle a minimum, and its search for lower states, in the DFT code (65 atoms): 27 s on one H100.", "RPBE points that settle a saddle, and its search for lower states, in the DFT code (65 atoms): 62 s on one H100."]}